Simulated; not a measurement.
{"formula": "Ba2AcSbO6", "space_group": "C2/m", "property": "electric field gradients and quadrupole couplings", "method": {"name": "r²SCAN", "program": "dft", "known_error": "In our tests on 74 crystals, 83 quadrupole couplings of various elements lay typically 10% from the measured ones, and within 25% four times in five, though small ones can be far off."}, "notes": ["The gradients are for atoms at rest. Vzz is the tensor's principal value of largest size. A coupling is the size of eQVzz/h, for the isotope's tabulated quadrupole moment Q (Stone, IAEA, INDC(NDS)-0833, 2021). A site's number counts its element's sites in the structure's order.", "Spin–orbit coupling is left out, which can move the gradients at and beside Sb. In our tests it moved some heavy elements' by next to nothing, and Bi's in Bi₂Se₃ by over half.", "We haven't compared a gradient at Ac with measurement, so the known error doesn't cover it.", "The remaining notes are on the crystal's structure and ground state.", "The gap in r²SCAN is typically 20 to 30% too narrow, by our tests.", "With spin–orbit coupling a gap in r²SCAN is usually too narrow, so it needn't be nearer the real one than the gap without."], "caution": "Some of these results are doubtful; see the notes after them.", "structure": {"cell": {"a": 10.637, "b": 6.155, "c": 6.247, "beta": 124.91}, "sites": [["Ba", "4i", 0.2461, 0, 0.7381], ["Ac", "2a", 0, 0, 0], ["Sb", "2d", 0, 0.5, 0.5], ["O", "4i", 0.2772, 0, 0.2037], ["O", "8j", 0.0411, 0.2709, 0.3198]], "relaxed_in": "r²SCAN", "starting_structure": "a calculated one from the Open Quantum Materials Database"}, "values": {"sites": {"Ba": {"Vzz_1e21_V_per_m2": -5.79, "asymmetry": 0.81, "isotope": "137Ba", "quadrupole_coupling_size_MHz": 33.0, "highest_NQR_line_MHz": 18.2}, "Ac": {"Vzz_1e21_V_per_m2": -11.8, "asymmetry": 0.51}, "Sb": {"Vzz_1e21_V_per_m2": -0.43, "asymmetry": 0.47, "Vzz_axis": "along a", "isotope": "121Sb", "quadrupole_coupling_size_MHz": 5.65, "highest_NQR_line_MHz": 1.63}, "O1": {"Vzz_1e21_V_per_m2": 6.47, "asymmetry": 0.28, "isotope": "17O", "quadrupole_coupling_size_MHz": 4.01, "highest_NQR_line_MHz": 1.18}, "O2": {"Vzz_1e21_V_per_m2": 6.09, "asymmetry": 0.12, "isotope": "17O", "quadrupole_coupling_size_MHz": 3.77, "highest_NQR_line_MHz": 1.13}}}, "ground_state": {"method": "r²SCAN", "program": "dft", "energy_above_hull_meV_per_atom": 0, "magnetic_order": "none"}, "notes_on_the_results": {"notes": ["By Löwdin's projections, Sb's p orbital along the axis of Vzz holds 0.60 electrons, and the two across it 0.60 each on average. These counts move charge from anions to cations, so they compare only between sites with like neighbours, and to about 0.03 electron. In our tests an imbalance of under 0.2 electron followed the gradient poorly.", "Where the asymmetry is near 1, Vzz's sign and axis say little.", "The remaining notes are on the crystal's structure and ground state.", "The crystal's relaxation began in space group P-1 with 10 atoms in the primitive cell, and ended within 0.03 Å of the higher symmetry of space group C2/m."]}, "run_times": {"this_property": ["r²SCAN single point with electric field gradients (10 atoms, 6×6×6 k-mesh): 21 s on 16 vCPUs (Intel Xeon).", "r²SCAN single point (10 atoms, 6×6×6 k-mesh): 17 s on 16 vCPUs (Intel Xeon).", "Together these used 10 vCPU-minutes."]}}